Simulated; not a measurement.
{"formula": "CaLa2Cu2O6", "space_group": "I4/mmm", "property": "Raman spectrum", "method": {"name": "harmonic modes at Γ, from force constants by displacements in r²SCAN", "program": "The DFT code, with our own scripts for the modes and their symmetries", "known_error": "In our tests on 11 magnets with a gap, ten of them with a U, half of 62 measured Raman lines were met within 1.2%, and nine in ten within 3.8%."}, "notes": ["Only a few kinds of bond are examined in naming a mode's motion, so it may also stretch others.", "The magnetic order has less symmetry than the atoms, and the modes are averaged over its domains, so any splitting that it causes is left out.", "Scattering by magnons is left out.", "Wavevectors q are in the reciprocal axes of the conventional cell.", "The remaining notes are on the crystal's structure and ground state.", "r²SCAN can choose the wrong magnetic order, or give one to a crystal that really has none."], "caution": "Some of these results are doubtful; see the notes after them.", "structure": {"cell": {"a": 3.81, "c": 19.348}, "sites": [["Ca", "2a", 0, 0, 0], ["La", "4e", 0, 0, 0.1748], ["Cu", "4e", 0, 0, 0.4195], ["O", "4e", 0, 0, 0.2952], ["O", "8g", 0, 0.5, 0.0819]], "relaxed_in": "r²SCAN", "starting_structure": "a calculated one from the Open Quantum Materials Database"}, "values": {"lines_allowed_by_symmetry": 10, "strongest_line_cm-1": null, "strongest_line_percent_of_area": null, "strongest_line_efficiency_1e-9_per_cm_per_sr": null, "total_efficiency_1e-9_per_cm_per_sr": null, "lines": [{"frequency_cm-1": 59, "symmetry": "Eg", "kinetic_energy_and_motion": "La 84%"}, {"frequency_cm-1": 127, "symmetry": "A1g", "kinetic_energy_and_motion": "Cu 96%"}, {"frequency_cm-1": 137, "symmetry": "Eg", "kinetic_energy_and_motion": "Cu 57%, O 35%"}, {"frequency_cm-1": 201, "symmetry": "A1g", "kinetic_energy_and_motion": "La 93%"}, {"frequency_cm-1": 225, "symmetry": "Eg", "kinetic_energy_and_motion": "O 85%"}, {"frequency_cm-1": 277, "symmetry": "B1g", "kinetic_energy_and_motion": "O 100%"}, {"frequency_cm-1": 354, "symmetry": "Eg", "kinetic_energy_and_motion": "O 86%"}, {"frequency_cm-1": 400, "symmetry": "A1g", "kinetic_energy_and_motion": "O 99%"}, {"frequency_cm-1": 433, "symmetry": "A1g", "kinetic_energy_and_motion": "O 92%"}, {"frequency_cm-1": 648, "symmetry": "Eg", "kinetic_energy_and_motion": "O 86%; stretches Cu–O"}], "optical_modes_by_where_symmetry_allows_them": {"Raman": "4A1g + B1g + 5Eg", "infrared": "4A2u + 5Eu", "neither Raman nor infrared": "B2u"}}, "ground_state": {"method": "r²SCAN", "program": "dft", "energy_above_hull_meV_per_atom": 9, "magnetic_order": "antiferromagnetic"}, "notes_on_the_results": {"notes": ["The lines' areas aren't calculated. The DFT code gives a magnet's only in a GGA, and in PBEsol without a U this one has no gap, or almost none.", "Its harmonic spectrum, by frozen waves, has a mode of 70i cm⁻¹ at q = (1/2, 1/2, 0), so the crystal may distort at 0 K, and all of this is for the undistorted structure.", "The remaining notes are on the crystal's structure and ground state.", "Without a U, the gap in r²SCAN of a compound with moments on an open d shell can be several times too narrow."]}, "run_times": {"this_property": ["r²SCAN finite-difference Γ-point phonons with their ground state, 2 runs (22 atoms, spin-polarised): 16 min (120 k-points) and 31 min (336 k-points) on 16 vCPUs (AMD EPYC).", "PBEsol single point (22 atoms, 36 k-points, spin-polarised): 13 s on 4 vCPUs (AMD EPYC).", "Together these used 13 vCPU-hours."]}}